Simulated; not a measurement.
{"formula": "ZrSnO3", "space_group": "R-3", "property": "core-level binding energy in X-ray photoemission", "of": {"line": "O 1s"}, "method": {"name": "HSE06 without the valence electrons' spin–orbit coupling, with a core electron taken out of one atom in a supercell of 40 atoms, and the valence electrons relaxed (ΔSCF)", "program": "dft", "known_error": "In our tests without moments, this calculation in HSE06 missed 25 measured lines of B to Ti by 0.45 eV on average, mostly on the low side."}, "notes": ["The hole leaves the supercell charged. The DFT code adds 0.51 eV for its periodic images, with the electrons' permittivity of 4.1 to 4.8 that it gives in r²SCAN.", "Counted from the valence band's top, an energy tells as much of that top as of the atom's charge, and a spectrum that is counted from the Fermi level would lie higher.", "The energies are the calculation's own, with no measured line to set their scale. In the supercell, the DFT code's search for a lower state of the electrons was off. Satellites, vibrations and surfaces are left out.", "The remaining notes are on the crystal's structure and ground state.", "The gap in r²SCAN+rVV10 is typically 20 to 30% too narrow, by our tests."], "values": {"binding_energy_from_the_valence_band_top_eV": 528.54, "counted_from": "the valence band's top"}, "structure": {"cell": {"a": 5.425, "c": 20.283}, "sites": [["Zr", "6c", 0, 0, 0.1677], ["Sn", "6c", 0, 0, 0.392], ["O", "18f", 0.0017, 0.3425, 0.5542]], "relaxed_in": "r²SCAN+rVV10", "starting_structure": "a calculated one from the Alexandria database"}, "ground_state": {"method": "r²SCAN+rVV10", "program": "dft", "energy_above_hull_meV_per_atom": 165, "magnetic_order": "none"}, "notes_on_the_results": {"notes": ["The same calculation in plain r²SCAN gives 529.50 eV. Part of that difference is the core's own, and alike in all of the element's crystals."]}, "run_times": {"this_property": ["HSE06 single point (10 atoms, 36 k-points): 10 s on 16 vCPUs (Intel Xeon).", "r²SCAN DFPT permittivity and Born charges with their ground state (10 atoms, 128 k-points, further k-points of its own for the field's response): 11 s on 16 vCPUs (Intel Xeon).", "pydefect, image-charge correction: 1 s on 4 vCPUs (Intel Xeon).", "HSE06 ΔSCF core-level binding energy from a ground state and a spin-polarised core-hole run (40 atoms, 9 k-points): 26 min on 16 vCPUs (Intel Xeon).", "r²SCAN+rVV10 single point (10 atoms, 36 k-points): 6 s on 4 vCPUs (Intel Xeon).", "r²SCAN single point (10 atoms, 36 k-points): 6 s on 4 vCPUs (Intel Xeon).", "r²SCAN ΔSCF core-level binding energy from a ground state and a spin-polarised core-hole run (40 atoms, 9 k-points): 58 s on 16 vCPUs (Intel Xeon).", "Together these used 7.3 vCPU-hours."]}}